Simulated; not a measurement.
{"formula": "Rb3BiCd2O6", "space_group": "C2/m", "property": "orbital make-up of the electronic states", "method": {"name": "r²SCAN, with Löwdin's projections of the states", "program": "our DFT code", "known_error": "In our tests on 61 crystals, our DFT code and VASP agreed within 0.05 eV on a centre and 1 point on a share nine times in ten, but another choice of orbitals often changes a share by 10 to 60% of itself, and typically moves a centre by 0.1 eV, or by 0.3 for an early metal's d and 0.7 for a metal's p."}, "notes": ["Our DFT code projects the states on free atoms' orbitals, made orthogonal by Löwdin's method, and our own script averages over energy, so counts and shares are approximate.", "A shell's centre is the mean energy of the middle 80% of its filled states, over all its element's atoms, and its marks are the means around their 10% and 90% points. Its count includes its share of the bonds, so a formally empty shell has one too.", "What a shell has below the lowest energy that is counted, as in the 2s bands of N, O and F, is left out, so its count can be short.", "In our tests against measurement (in arXiv:1505.05245 and arXiv:2007.11150), r²SCAN put the d states of Zn and Cd 1.6 to 3.2 eV too high.", "Energies are from the valence-band top, and states are counted down to −12 eV, or −17 for Rb 4p, Bi 6s and Cd 4d. A shell may have gaps between its marks, so its centre is a mean and needn't be a level. Weight in a distant band can pull a mark far out, and the centre too.", "The shares of the highest filled and the lowest empty state are means over any states that are degenerate with them. Those within 0.3 eV can differ, since a flatter band nearby can outweigh that state.", "These states are calculated without spin–orbit coupling, which would split Bi 6p and Rb 4p.", "The remaining notes are on the crystal's structure and ground state.", "The gap of an oxide of Zn, Cd, In or tetravalent Sn in r²SCAN is often half the real one."], "caution": "Some of these results are doubtful; see the notes after them.", "values": {"filled_shells": {"Rb 4p": {"electrons_per_atom": 5.9, "centre_eV": -10.08, "lower_mark_eV": -11.0, "upper_mark_eV": -9.6}, "Bi 6s": {"electrons_per_atom": 1.0, "centre_eV": -8.35, "lower_mark_eV": -8.7, "upper_mark_eV": -7.9}, "Bi 6p": {"electrons_per_atom": 1.2, "centre_eV": -3.26, "lower_mark_eV": -4.7, "upper_mark_eV": -2.6}, "Cd 4d": {"electrons_per_atom": 10.0, "centre_eV": -6.27, "lower_mark_eV": -6.5, "upper_mark_eV": -5.4}, "O 2p": {"electrons_per_atom": 5.2, "centre_eV": -1.57, "lower_mark_eV": -4.2, "upper_mark_eV": -0.3}}, "shares_within_0.3_eV_of_the_valence_band_top_percent": {"O 2p": 90, "Cd 4d": 7, "the rest": 3}, "shares_within_0.3_eV_of_the_conduction_band_bottom_percent": {"O 2p": 40, "Bi 6s": 12, "Cd 4d": 1, "the rest": 47}, "shares_of_the_highest_filled_state_percent": {"O 2p": 92, "Cd 4d": 7, "the rest": 2}, "shares_of_the_lowest_empty_state_percent": {"O 2p": 34, "Bi 6s": 10, "Cd 4d": 1, "the rest": 54}}, "structure": {"cell": {"a": 5.947, "b": 10.321, "c": 6.687, "beta": 107.04}, "sites": [["Rb", "2a", 0, 0, 0], ["Rb", "4g", 0, 0.3252, 0], ["Bi", "2d", 0, 0.5, 0.5], ["Cd", "4h", 0, 0.1661, 0.5], ["O", "4i", 0.2581, 0, 0.6851], ["O", "8j", 0.2135, 0.3478, 0.6797]], "relaxed_in": "r²SCAN", "starting_structure": "a calculated one from the Alexandria database"}, "ground_state": {"method": "r²SCAN", "program": "our DFT code", "energy_above_hull_meV_per_atom": 0, "magnetic_order": "none"}, "notes_on_the_results": {"notes": ["The highest energy at which Rb 4p holds most of the states is −9.34 eV, and the next band begins 0.85 eV above that.", "The rest of the states lies in shells that aren't named, such as most elements' outer s, or in no orbital, as between the atoms. At the conduction-band bottom it is so large that the named shells are a poor description. Most metals' empty p shells aren't projected on, so their neighbours' counts and shares take in part of that weight."]}, "run_times": {"this_property": ["Our DFT code, r²SCAN single point with density of states (12 atoms, 100 k-points, 1,089-point k-mesh for the density of states): 47 s on 16 vCPUs (Intel Xeon)."]}}